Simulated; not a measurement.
{"film": "amorphous Sc₂O₃", "guest": "Hf", "method": "Plane-wave PAW DFT in our DFT code, at Γ, in fixed periodic cells with one added atom of the guest. Many starts were proposed by a learned potential, and r²SCAN found every structure here, with a cutoff of 330 eV, coarse grids and a held total spin. Energies are single points at those structures, with a free spin and the program's search for lower electronic states, in r²SCAN, r²SCAN+rVV10 and PBEsol at 570 eV, and in HSE06 and DD-PBE0 at 510 eV. (The cutoffs are smooth, and the program's warnings quote their upper ends, 10% higher.) Another method may prefer another site, spin or path than r²SCAN's. DD-PBE0 is PBE0 with 1/ε∞ of exact exchange, here 0.23. A full shell with a wide gap was tested for a magnetic state only in r²SCAN. There is no spin–orbit coupling, and no thermal or zero-point term. A cell's highest filled and lowest empty Kohn–Sham levels are given where they lie at the guest, shifted for its images, which can put them outside the gap.", "cells": "The film is modelled by 6 periodic cells, with no surface, which were chosen from 11 for a low energy and a wide gap. First the learned potential PET-MAD-S 1.6 quenched them from the melt at a median rate of about 300 K/ps, with springs to keep hot anions from pairing. r²SCAN, in an earlier build of our DFT code, then aged each by keeping whichever of over 100 local disturbances lowered it, and r²SCAN+rVV10 relaxed it to zero stress. This record uses 1 of them. Cell 1 is left out, as its film partly crystallised during the searches.", "check_against_measurements": "We found no measured energy of solution or charge level to check these against. Ten ions' bonds in silica, two silicate glasses and As₂Se₃ were a mean of 3.7% from those in X-ray absorption, and mostly too long, which missed our mark of 3%. The measured ions have compensating charges nearby, which these lack, and six are in a glass of another composition.", "known_errors": "Cells scatter by a median 0.14 eV, and in 10 trials another seed's first search moved the stablest energy by a mean of 0.15 eV (each about 6% of a typical one), and at worst by 0.65 eV. In cells four times as large, 9 energies at charge +1 moved by a mean of 0.02 eV (about 1%), 16 at +2 by 0.10 eV (2%), and 10 at higher charges by 0.25 eV (5%), and at worst by 0.53 eV. About a tenth of charged sites have a potential that is centred away from the guest, and can be further off. VASP's r²SCAN, at the same structures, differed from 21 energies of solution by a mean of 0.04 eV (1.5%). A search twice as hard found a site over 0.1 eV lower for 16 of 81 charges, and ended that much higher for 3. Real films have rarer and deeper sites, and other defects, than a few small cells do, and their density may differ.", "film_alone": {"atoms_in_a_cell": {"O": 63, "Sc": 42}, "density_g_per_cm3": 3.86, "r²SCAN_permittivity_at_Γ_as_a_median_of_three_cells": {"static": 20.17, "optical": 4.29}, "gap_at_Γ_eV": {"r²SCAN": 4.41, "r²SCAN+rVV10": 4.39, "PBEsol": 3.89, "HSE06": 5.64, "DD-PBE0": 6.2}}, "definitions": "An energy of solution is that of moving one atom from its own crystal (hcp Hf, relaxed in each semilocal method on a dense mesh), or from the vacuum, to the lowest site found in a cell. Any electrons go to or from the middle of that method's gap. A real contact sets another Fermi level, and each eV higher adds the charge × 1 eV, so a negative energy needn't mean that the metal dissolves. A charge is the whole cell's, and needn't be the guest's oxidation state. Its images are corrected by Kumagai and Oba's scheme. Charges from 0 to +4 were tried. A learned potential relaxed over 100 starts in a cell, in its voids and its bonds, and at each charge r²SCAN relaxed the lowest few and some others. The guest replaces no atom, so a slow reaction with the film could end lower. A charge has values only if r²SCAN leaves no loose electron, hole or spin in the film in at least half of the cells, though the film's own bonds may take up or give a pair of electrons. A level under 0 or over the gap lies in a band. Two of the film's atoms count as bonded up to 0.33 Å over their covalent radii's sum, unless both are Si, Ge, B or P and they share two or more N, O or C neighbours. A bond is listed as broken or made only if their distance also changes by over 0.5 Å, and a metal's contacts with metals, Si or Ge aren't listed.", "stablest_charge_at_mid-gap": {"r²SCAN": "+4", "r²SCAN+rVV10": "+4", "PBEsol": "+4", "HSE06": "+4", "DD-PBE0": "+4"}, "its_mean_energy_of_solution_eV": {"from_its_crystal": {"r²SCAN": -5.12, "r²SCAN+rVV10": -5.31, "PBEsol": -4.86}, "from_the_free_atom": {"r²SCAN": -11.48, "r²SCAN+rVV10": -12.0, "PBEsol": -11.92, "HSE06": -11.39, "DD-PBE0": -11.38}}, "references'_moments_μB": {"the_free_atom": 2.0}, "methods_agree_on": {"the_sign_from_its_crystal": true, "the_sign_from_the_free_atom": true}, "by_charge": {"+4": {"mean_from_its_crystal_eV": {"r²SCAN": -5.12, "r²SCAN+rVV10": -5.31, "PBEsol": -4.86}, "mean_from_the_free_atom_eV": {"r²SCAN": -11.48, "r²SCAN+rVV10": -12.0, "PBEsol": -11.92, "HSE06": -11.39, "DD-PBE0": -11.38}, "r²SCAN_lowest_sites": {"cell 2": {"from_its_crystal_eV": -5.12, "charge_correction_in_that_eV": 1.24, "film's_bonds_changed": {"broken": {"Sc–O": 24}, "made": {"Sc–O": 26}}, "neighbours_Å": "O 1.96, O 2.06, O 2.11, O 2.12, O 2.20, O 2.23", "guest's_Bader_charge_e": 2.69, "cell's_moment_μB": 0, "atoms_within_3.6_Å_of_the_guest_xyz": "O -1.63 -1.01 -0.44; O 1.39 -0.97 -1.16; O 0.57 -1.10 1.71; O -0.56 1.45 -1.45; O -1.22 1.11 1.45; O 1.86 1.16 0.41; Sc -1.86 2.45 -0.13; Sc 1.83 -2.56 0.33; Sc 2.70 0.73 -1.54; Sc -3.06 -0.28 1.05; Sc 1.31 0.19 3.14"}}}}, "charges_with_no_value": {"0": "In r²SCAN an electron lies in the film, away from the guest, in most or all of the cells.", "+1": "In r²SCAN an electron lies in the film, away from the guest, in most or all of the cells.", "+2": "In r²SCAN an electron lies in the film, away from the guest, in most or all of the cells.", "+3": "In r²SCAN an electron lies in the film, away from the guest, in most or all of the cells."}, "run_times": ["the guest's starting places, by geometry alone: 7 s on 4 vCPUs (AMD EPYC 9755).", "relaxations with a learned potential, and not DFT, 10 runs (106 atoms): 4 to 19 s each on one shared H100.", "relaxations at each charge, in r²SCAN at the searches' cutoff, in our DFT code (106 atoms): 85 s on one H100.", "relaxations at each charge, in r²SCAN at the searches' cutoff, in our DFT code (106 atoms): 274 s on 4 vCPUs (AMD EPYC 9755).", "single points in r²SCAN, then r²SCAN+rVV10, then PBEsol, with the search for lower states, in our DFT code, 3 runs (105 to 106 atoms): 104 to 328 s each on 8 vCPUs (AMD EPYC, AMD EPYC 9755).", "single points in HSE06, then DD-PBE0, with the search for lower states, in our DFT code (105 atoms): 17 s on one H200.", "relaxations of the film with the guest taken out, in r²SCAN at the searches' cutoff, in our DFT code (105 atoms): 468 s on 4 vCPUs (AMD EPYC 9755).", "single points in r²SCAN, with the search for lower states, in our DFT code (105 atoms): 155 s on 8 vCPUs (AMD EPYC 9755).", "single points in HSE06, then DD-PBE0, with the search for lower states, in our DFT code, 2 runs (106 atoms): 26 to 33 s each on one H100.", "the free atom in r²SCAN, in our DFT code (1 atoms): 132 s on 8 vCPUs (AMD EPYC).", "the free atom in r²SCAN+rVV10, in our DFT code (1 atoms): 177 s on 8 vCPUs (AMD EPYC).", "the free atom in PBEsol, in our DFT code (1 atoms): 54 s on 8 vCPUs (AMD EPYC).", "the free atom in HSE06, in our DFT code (1 atoms): 108 s on 8 vCPUs (AMD EPYC).", "the free atom in DD-PBE0, in our DFT code (1 atoms): 129 s on 8 vCPUs (AMD EPYC 9755).", "the guest's own crystal, relaxed in r²SCAN, in our DFT code (2 atoms): 23 s on 8 vCPUs (AMD EPYC).", "the guest's own crystal, relaxed in r²SCAN+rVV10, in our DFT code (2 atoms): 26 s on 8 vCPUs (AMD EPYC).", "the guest's own crystal, relaxed in PBEsol, in our DFT code (2 atoms): 13 s on 8 vCPUs (AMD EPYC)."]}